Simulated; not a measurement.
{"formula": "Sn2TeSe", "space_group": "R3m", "property": "orbital make-up of the electronic states", "method": {"name": "r²SCAN+rVV10, with Löwdin's projections of the states", "program": "our DFT code", "known_error": "In our tests on 61 crystals, our DFT code and VASP agreed within 0.05 eV on a centre and 1 point on a share nine times in ten, but another choice of orbitals often changes a share by 10 to 60% of itself, and typically moves a centre by 0.1 eV, or by 0.3 for an early metal's d and 0.7 for a metal's p."}, "notes": ["Our DFT code projects the states on free atoms' orbitals, made orthogonal by Löwdin's method, and our own script averages over energy, so counts and shares are approximate.", "A shell's centre is the mean energy of the middle 80% of its filled states, over all its element's atoms, and its marks are the means around their 10% and 90% points. Its count includes its share of the bonds, so a formally empty shell has one too.", "Energies are from the Fermi level, and states are counted down to −17 eV. A shell may have gaps between its marks, so its centre is a mean and needn't be a level. Weight in a distant band can pull a mark far out, and the centre too.", "Densities of states are of both spins, and are converged to about 5%, except beside narrow peaks and in dips. Those at the Fermi level are averaged over about 0.1 eV, so beside a steep edge they take in its tail.", "The rest of the states lies in shells that aren't named, such as most elements' outer s, or in no orbital, as between the atoms.", "These states are calculated without spin–orbit coupling, which would split Se 4p, Sn 5p and Te 5p."], "caution": "The crystal's structure or ground state is in some doubt; see the notes after the results.", "values": {"filled_shells": {"Sn 5s": {"electrons_per_atom": 1.9, "centre_eV": -6.62, "lower_mark_eV": -9.4, "upper_mark_eV": -1.6}, "Sn 5p": {"electrons_per_atom": 1.9, "centre_eV": null, "lower_mark_eV": null, "upper_mark_eV": -1.5}, "Te 5s": {"electrons_per_atom": 1.8, "centre_eV": -11.64, "lower_mark_eV": -12.6, "upper_mark_eV": -7.4}, "Te 5p": {"electrons_per_atom": 4.3, "centre_eV": -3.13, "lower_mark_eV": -6.5, "upper_mark_eV": -1.3}, "Se 4p": {"electrons_per_atom": 4.4, "centre_eV": -3.8, "lower_mark_eV": -7.1, "upper_mark_eV": -1.7}}, "states_at_the_fermi_level_per_eV_per_atom": 0.051, "mean_states_per_eV_per_atom_in_ranges_from_the_fermi_level": {"−1.5 to 0 eV": 0.29, "−0.3 to 0 eV": 0.038, "0 to 0.3 eV": 0.11, "0 to 1.5 eV": 0.4}, "shares_at_the_fermi_level_percent": {"Sn 5p": 52, "Se 4p": 12, "Sn 5s": 12, "Te 5p": 11, "Te 5s": 3, "the rest": 9}, "states_at_the_fermi_level_per_eV_per_atom_of_its_element": {"Sn 5s": 0.012, "Sn 5p": 0.053, "Te 5s": 0.006, "Te 5p": 0.023, "Se 4p": 0.025}}, "structure": {"cell": {"a": 4.202, "c": 24.507}, "sites": [["Sn", "3a", 0, 0, 0], ["Sn", "3a", 0, 0, 0.1809], ["Te", "3a", 0, 0, 0.4027], ["Se", "3a", 0, 0, 0.5747]], "relaxed_in": "r²SCAN+rVV10", "starting_structure": "a calculated one from the Alexandria database"}, "ground_state": {"method": "r²SCAN+rVV10", "program": "our DFT code", "energy_above_hull_meV_per_atom": 86, "magnetic_order": "none"}, "notes_on_the_results": {"notes": ["Part of Sn 5p lies far down, among the s bands, which pull its lower mark down to −11.4 eV, and can pull its centre too, which comes out at −4.09 eV, so neither is given as a value.", "Within 1.5 eV of the Fermi level the density of states, per eV and atom and averaged over about 0.1 eV, is highest (0.65) at the upper end of that range. Within 1.5 eV of the Fermi level it is lowest (0.032) at −0.10 eV.", "The remaining notes are on the crystal's structure and ground state.", "Another structure of this formula, one from Alexandria in space group R-3m, lies 54 meV per atom below the crystal.", "The ground state's bands, in r²SCAN+rVV10, touch or overlap only slightly, and that functional can close a real gap."]}, "run_times": {"this_property": ["Our DFT code, r²SCAN+rVV10 single point with density of states (4 atoms, 10×10×10 k-mesh, 18×18×18 k-mesh for the density of states): 30 s on 16 vCPUs (AMD EPYC)."]}}